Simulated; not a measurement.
{"title": "Co-reactant's ligand exchange, on α-cristobalite SiO₂(101) with 4.9 single silanols per nm²: first InMe₃ binds at O–H and loses Me as CH₄; and in this step H₂O₂ replaces the grafted group's Me with OOH, releasing CH₄", "sort": "co-reactant's ligand exchange", "process": "Steps of this sort occur in a co-reactant's half-cycle of atomic layer deposition. These molecules and this surface are one of many combinations that were calculated for comparison, and need not be a working process.", "equation": "O–InMe₂* + H₂O₂ → O–InMe(OOH)* + CH₄", "notation": "A star marks what is bound to the surface. The atoms before a grafted atom count the surface's hydrogens that its ligands have taken, and it may be bonded to more. Me is methyl.", "surface": "α-cristobalite SiO₂(101) with 4.9 single silanols per nm², carrying the product of O–H* + InMe₃ → O–InMe₂* + CH₄. Its In atom is bonded to one O and one OH of the face's own", "molecules": ["InMe₃, trimethylindium (TMIn)", "H₂O₂, hydrogen peroxide", "CH₄, methane"], "series": [{"series": "on α-cristobalite SiO₂(101) with 4.9 single silanols per nm²: first MMe₃ binds at O–H and loses Me as CH₄; and in this step H₂O₂ replaces the grafted group's Me with OOH, releasing CH₄", "what_changes": "the central atom M", "here": "In"}, {"series": "on α-cristobalite SiO₂(101) with 4.9 single silanols per nm²: first InMe₃ binds at O–H and loses Me as CH₄; and in this step HY replaces the grafted group's Me with Y, releasing CH₄", "what_changes": "the molecule HY", "here": "H₂O₂"}], "method": {"slab": "The slab was cut from the bulk crystal, with two sheets of tetrahedra. Its lowest layers are held at the bulk's places, and their cut bonds are capped with H. Its top was annealed with the learned potential PET-MAD-S 1.6, and r²SCAN+rVV10 then chose among several forms. The cell has r²SCAN+rVV10's own lattice constants. For this record DFT relaxed all but the 40 held atoms of the slab's 120 (InSi₃₂C₂H₂₁O₆₄), in a periodic cell of 12.86 by 12.86 Å at 99° (1.63 nm²) that is 25 Å high. Any DFT that went into making the slab beforehand, as for its lattice constants, was done in our DFT code, another plane-wave PAW code.", "dft": "Plane-wave PAW DFT in VASP 6.6.1, with a cutoff of 500 eV, the Γ point alone, Gaussian smearing of 0.01 eV and a dipole correction. Each gas is one molecule in a box, at the same cutoff. The PAW datasets are VASP's C_GW_new, H_GW, In_d, O_GW_new and Si, whose projectors are applied in real space on slabs. Structures were converged on r²SCAN+rVV10's own forces, to 0.03 eV/Å unless a doubt says otherwise, by our optimiser, in which a learned potential only chooses the next point. Each energy is then a single point from a fresh start, with its total moment held at a whole number. Where a closed shell on a slab had orbitals that polarise easily, or a narrow gap, a start with opposed moments was tried too, and a triplet if that won, if the gap was narrow or, in r²SCAN+rVV10, if one atom had filled and empty levels close together. A molecule with a small gap was tried at other total moments. Other methods began from r²SCAN+rVV10's moments, and on a slab kept an open shell's total. The lowest state is given, and that search can miss a lower one. The values in HSE06-D3(BJ), rev-vdW-DF2 and RPBE are such single points on r²SCAN+rVV10's structures, and not those methods' own minima or saddles. RPBE has no dispersion term, so can put a state that dispersion binds, as it does a large adsorbed molecule, far too high. Short launches in RPBE start each run, seed its spins, and print the charges of r²SCAN+rVV10's orbitals, which they then hold still. Their energies and forces, of which VASP can warn, aren't used.", "search": "Paths were searched with the potential PET-MAD (PET-MAD-S 1.6, learned from r²SCAN without spin), with D3(BJ) added. From 6 choices of reacting atoms it relaxed 216 poses with the bonds half made, tried to climb from 32 of them to saddles, and drove the bonds from 20 other starts, and found 40 paths, repeats included. The choices were of these sorts: at the grafted In, with the molecule's hydrogen going straight to the Me; at the grafted In, with the molecule's proton passed on by an OH bonded to one Si; at the grafted In, with the molecule's proton passed on by an OH bonded to one In and one Si. A second learned potential made 175 further searches for saddles and relaxed 200 poses of the adsorbed gas. The path that is given began as the second potential's proposal. 9 of the lowest paths were then tried in DFT. The record gives one that runs downhill from the gas if there is one, and otherwise the lowest, preferring those without side reactions. Each saddle has a negative curvature in DFT, and was followed down on both sides. A lower path, or another reaction altogether, may exist. Any barrier between the gas and the path's start wasn't searched for in DFT.", "zero_point_terms": "They are harmonic, from the vibrations of 19 atoms at and around the reacting bonds, with all the others held. Each is for r²SCAN+rVV10's own states, and needn't suit a method whose value is between others. DFT's are from central differences of 0.03 Å, which soften the turning of an X–H, so that a free H₂'s or HF's reads up to about 200i cm⁻¹. "}, "known_errors": ["This sort of step missed our check against measurements. Against 4 measured apparent activation energies, of silanes with silica's OH and of water with Al–CH₃, with zero-point terms added, r²SCAN+rVV10 was off by 0.27 eV on average (31% of their mean size), and too low in 2. On the same structures the error was 0.26 eV (30%) in HSE06-D3(BJ), 0.28 eV (33%) in rev-vdW-DF2, 0.48 eV (56%) in RPBE. Of 5 differences over 0.3 eV between those cases, r²SCAN+rVV10 had the right sign in 3, and was off by 0.45 eV (55%) on average. One reference was measured in supercritical CO₂, and one is our slope through two measured rates. No barrier of a metal precursor, or on a nitride, was checked. As a rough test of energies, one molecule's ligand exchanges in r²SCAN+rVV10 released this share of a whole cycle's measured heat, which includes the film's condensation: 72% for Al₂O₃. These checks, and any counts of repeated searches, are from calculations in our DFT code, another code. On our DFT code's structures for 81 cases, VASP's barriers and energies differed from that code's by a mean 0.016 eV in r²SCAN+rVV10 (1.4% of their mean size), by 0.009 eV or less in HSE06-D3(BJ) and RPBE (under 1%), and by 0.031 eV in rev-vdW-DF2 (3%). In the 38 quickest of 64 cases that were repeated whole, r²SCAN+rVV10's values differed by a median 0.013 eV (1%). But three of those searches ended with another path or site, and had values up to fourfold, or 1.5 eV, apart.", "In 97 random steps of this kind, searched with one potential, a second search with twice the tries found a path more than 0.1 eV lower, or one with no barrier, in 16, where barriers averaged 0.9 eV. Three slower ones hadn't ended, and neither search can find a mechanism that wasn't among its routes.", "In our DFT code, a finer k-mesh moved barriers and reaction energies by under 0.01 eV on average (under 1%), and by 0.17 eV at most.", "Energies are electronic ones, extrapolated to no smearing, with no zero-point, thermal or entropy terms and no spin–orbit coupling. They hold for this slab and coverage, and the slab's size wasn't varied for this case."], "reacting_bonds": {"site_and_mechanism": "at the grafted In, with the molecule's proton passed on by an OH bonded to one Si", "bonds_to_form": ["In112–O121", "H123–O105", "H109–C113"], "bonds_to_break": ["O121–H123", "O105–H109", "In112–C113"]}, "outcome": "One saddle was found on the path.", "values": [{"quantity": "barrier", "definition": "The energy of the saddle less that of the path's start.", "eV": {"r²SCAN+rVV10": 0.86, "HSE06-D3(BJ)": 0.99, "rev-vdW-DF2": 0.84, "RPBE": 0.97}, "agreement": "The slab's 3 methods with dispersion span 0.15 eV, or 17% of r²SCAN+rVV10's value.", "zero_point_term_to_add_eV": {"r²SCAN+rVV10": -0.15}}, {"quantity": "saddle's energy from the gas", "definition": "The energy of the saddle less that of the reactants apart. It's negative where the saddle lies below the gas's level.", "eV": {"r²SCAN+rVV10": -0.08, "HSE06-D3(BJ)": 0.17, "rev-vdW-DF2": 0.04, "RPBE": 0.63}, "agreement": "The slab's 3 methods with dispersion disagree on the sign, and span 0.25 eV. RPBE, without dispersion, has the opposite sign to r²SCAN+rVV10.", "zero_point_term_to_add_eV": {"r²SCAN+rVV10": -0.07}}, {"quantity": "reverse barrier", "definition": "The energy of the saddle less that of the path's end.", "eV": {"r²SCAN+rVV10": 1.08, "HSE06-D3(BJ)": 1.14, "rev-vdW-DF2": 1.07, "RPBE": 1.33}, "agreement": "The slab's 3 methods with dispersion span 0.07 eV, or 6% of r²SCAN+rVV10's value.", "zero_point_term_to_add_eV": {"r²SCAN+rVV10": -0.07}}, {"quantity": "adsorption energy", "definition": "The energy of the path's start less that of the reactants apart. It's negative where the gas binds, before it reacts. Only places near the reacting sites were searched.", "eV": {"r²SCAN+rVV10": -0.94, "HSE06-D3(BJ)": -0.81, "rev-vdW-DF2": -0.79, "RPBE": -0.34}, "agreement": "The slab's 3 methods with dispersion agree on the sign, and span 0.15 eV, or 16% of r²SCAN+rVV10's value. RPBE, without dispersion, has the same sign as r²SCAN+rVV10.", "zero_point_term_to_add_eV": {"r²SCAN+rVV10": 0.08}}, {"quantity": "reaction energy", "definition": "The energy of the products apart less that of the reactants apart. It's negative where the step releases energy. The surface after was relaxed from this path's end, and may not be in its lowest form.", "eV": {"r²SCAN+rVV10": -0.97, "HSE06-D3(BJ)": -0.76, "rev-vdW-DF2": -0.84, "RPBE": -0.86}, "agreement": "The slab's 3 methods with dispersion agree on the sign, and span 0.21 eV, or 22% of r²SCAN+rVV10's value. RPBE, without dispersion, has the same sign as r²SCAN+rVV10.", "zero_point_term_to_add_eV": {"r²SCAN+rVV10": -0.03}}, {"quantity": "reaction energy to the lowest product found", "definition": "The same equation's energy, to the lowest product of a separate search over sites and conformers, which a learned potential proposed and DFT relaxed. No path to that product was calculated. This case's series take this value. Its route or site, before it relaxed: at the grafted In, with the molecule's proton passed on by an OH bonded to one Si. In it O97 is bonded to H123 and Si73; In112 is bonded to O98, O121, C113 and O104; O121 is bonded to O122 and In112; H123 is bonded to O97.", "eV": {"r²SCAN+rVV10": -1.04, "HSE06-D3(BJ)": -0.86, "rev-vdW-DF2": -0.92, "RPBE": -0.86}, "agreement": "The slab's 3 methods with dispersion agree on the sign, and span 0.18 eV, or 17% of r²SCAN+rVV10's value. RPBE, without dispersion, has the same sign as r²SCAN+rVV10."}, {"quantity": "reaction energy before anything leaves", "definition": "The energy of the path's end less that of the reactants apart.", "eV": {"r²SCAN+rVV10": -1.17, "HSE06-D3(BJ)": -0.96, "rev-vdW-DF2": -1.02, "RPBE": -0.7}, "agreement": "The slab's 3 methods with dispersion agree on the sign, and span 0.21 eV, or 18% of r²SCAN+rVV10's value. RPBE, without dispersion, has the same sign as r²SCAN+rVV10.", "zero_point_term_to_add_eV": {"r²SCAN+rVV10": 0.0}}, {"quantity": "desorption energy of what leaves", "definition": "The energy of the products apart less that of the path's end. It includes the surface's relaxation afterwards, and no barrier to it was searched for.", "eV": {"r²SCAN+rVV10": 0.2, "HSE06-D3(BJ)": 0.2, "rev-vdW-DF2": 0.18, "RPBE": -0.17}, "agreement": "The slab's 3 methods with dispersion agree on the sign, and span 0.02 eV, or 10% of r²SCAN+rVV10's value. RPBE, without dispersion, has the opposite sign to r²SCAN+rVV10.", "zero_point_term_to_add_eV": {"r²SCAN+rVV10": -0.03}}], "rate_constants": {"about": "log₁₀ of rates in s⁻¹ over one saddle at one site, by harmonic transition-state theory. Each takes its method's energies, and r²SCAN+rVV10's quantum vibrations of the atoms that the zero-point terms cover, with those under 50 cm⁻¹ raised to that. The spread is that of the methods with dispersion. It isn't the whole error, since tunnelling, other paths, anharmonic motion and the other atoms' entropy are left out. None is given where a barrier is too low for the theory, or from a molecule that the method binds by under 3kT. They haven't been checked against measurements, and aren't rates of growth or etching.", "tables": [{"of": "From the gas over the saddle. It's for a free site and an ideal gas at 1 Torr, and holds while adsorbed molecules mostly desorb again. None is given where they would mostly fill the site.", "rates": [{"celsius": 100, "log10_per_second": {"r²SCAN+rVV10": 3.2, "HSE06-D3(BJ)": -0.3, "rev-vdW-DF2": 1.5, "RPBE": -6.5}, "spread_in_decades": 3.5}, {"celsius": 200, "log10_per_second": {"r²SCAN+rVV10": 2.7, "HSE06-D3(BJ)": 0.0, "rev-vdW-DF2": 1.4, "RPBE": -4.9}, "spread_in_decades": 2.7}, {"celsius": 300, "log10_per_second": {"r²SCAN+rVV10": 2.5, "HSE06-D3(BJ)": 0.2, "rev-vdW-DF2": 1.3, "RPBE": -3.8}, "spread_in_decades": 2.3}, {"celsius": 400, "log10_per_second": {"r²SCAN+rVV10": 2.3, "HSE06-D3(BJ)": 0.3, "rev-vdW-DF2": 1.3, "RPBE": -3.1}, "spread_in_decades": 2.0}]}, {"of": "From the path's start over the saddle. The molecule can desorb instead, so this doesn't rank gases by how readily they react.", "rates": [{"celsius": 100, "log10_per_second": {"r²SCAN+rVV10": 3.3, "HSE06-D3(BJ)": 1.5, "rev-vdW-DF2": 3.5, "RPBE": 1.7}, "spread_in_decades": 2.0}, {"celsius": 200, "log10_per_second": {"r²SCAN+rVV10": 5.3, "HSE06-D3(BJ)": 3.9, "rev-vdW-DF2": 5.5, "RPBE": 4.1}, "spread_in_decades": 1.6}, {"celsius": 300, "log10_per_second": {"r²SCAN+rVV10": 6.6, "HSE06-D3(BJ)": 5.5, "rev-vdW-DF2": 6.8, "RPBE": 5.6}, "spread_in_decades": 1.3}, {"celsius": 400, "log10_per_second": {"r²SCAN+rVV10": 7.6, "HSE06-D3(BJ)": 6.6, "rev-vdW-DF2": 7.7, "RPBE": 6.7}, "spread_in_decades": 1.1}]}, {"of": "Backwards from the path's end over the saddle. The molecule can desorb instead, so this doesn't rank gases by how readily they react.", "rates": [{"celsius": 100, "log10_per_second": {"r²SCAN+rVV10": -3.1, "HSE06-D3(BJ)": -3.9, "rev-vdW-DF2": -2.9, "RPBE": null}, "spread_in_decades": 1.0}, {"celsius": 200, "log10_per_second": {"r²SCAN+rVV10": -0.4, "HSE06-D3(BJ)": -1.0, "rev-vdW-DF2": -0.2, "RPBE": null}, "spread_in_decades": 0.8}, {"celsius": 300, "log10_per_second": {"r²SCAN+rVV10": 1.4, "HSE06-D3(BJ)": 0.9, "rev-vdW-DF2": 1.5, "RPBE": null}, "spread_in_decades": 0.6}]}]}, "notes": ["HSE06-D3(BJ)'s exact exchange is on VASP's coarser grid (PRECFOCK = Fast). "], "states": {"about": "All of these are r²SCAN+rVV10's, unless a key names another method. An atom's number is its place in the cell, and a bonded neighbour is any atom within about 1.3 times the sum of the covalent radii, which at a saddle can be a mere contact. Energies count from the surface before the step, with any arriving gas far away. An imaginary wavenumber is from DFT's curvature along a direction that the optimiser's model gave, so its size is roughly a lower limit. Stiff vibrations are the harmonic ones above 1300 cm⁻¹, of the atoms around the reacting bonds alone. A slab's gap and edges are those of the whole thin slab at its k-points, surface states and underside included, so they aren't the material's own. Where a molecule has no bound empty level, its LUMO is a state of its box. The dipole is the whole cell's, and is positive where its positive end is on top. Bader's charges are from VASP's smooth valence density, in basins that critic2 found, and in tests lay up to 0.23 e from those of our DFT code (about 6% of Si's, and 10% of H's). ", "in_order": [{"state": "the surface before the step", "is": "a minimum", "lengths_Å": {"H109–C113": 2.89, "O105–H109": 0.98, "In112–C113": 2.14}, "bonded_neighbours_Å": {"O105": "H109 0.98, Si82 1.63", "H109": "O105 0.98", "In112": "O98 2.12, O104 2.44, C113 2.14, C117 2.14", "C113": "H116 1.09, H115 1.09, H114 1.09, In112 2.14"}, "bader_charges_e": {"O105": -1.5, "H109": 0.69, "In112": 1.4, "C113": -0.23}, "gap_eV": {"r²SCAN+rVV10": 5.19, "HSE06-D3(BJ)": 5.89}, "band_edges_from_the_vacuum_eV": {"r²SCAN+rVV10": {"highest_filled": -6.59, "lowest_empty": -1.4}, "HSE06-D3(BJ)": {"highest_filled": -7.14, "lowest_empty": -1.25}}, "dipole_e_Å": 0.17}, {"state": "the arriving gas", "is": "a molecule of H₂O₂", "lengths_Å": {"O121–H123": 0.97}, "stiff_vibrations_per_cm": [1327, 1430, 3727, 3729], "bonded_neighbours_Å": {"O121": "H123 0.97, O122 1.45", "H123": "O121 0.97"}, "bader_charges_e": {"O121": -0.61, "H123": 0.61}, "homo_lumo_gap_eV": {"r²SCAN+rVV10": 5.93, "HSE06-D3(BJ)": 7.35}}, {"state": "the path's start", "is": "a minimum", "energy_eV": -0.94, "lengths_Å": {"In112–O121": 2.56, "H123–O105": 1.77, "H109–C113": 2.28, "O121–H123": 0.98, "O105–H109": 0.97, "In112–C113": 2.16}, "bonded_neighbours_Å": {"O105": "H109 0.97, Si82 1.64", "H109": "O105 0.97", "In112": "O98 2.14, O121 2.56, O104 2.58, C117 2.14, C113 2.16", "C113": "H115 1.09, H116 1.09, H114 1.09, In112 2.16", "O121": "H123 0.98, O122 1.45, In112 2.56", "H123": "O121 0.98"}, "bader_charges_e": {"O105": -1.47, "H109": 0.66, "In112": 1.47, "C113": -0.39, "O121": -0.7, "H123": 0.68, "sum over the atoms from the gas": -0.02}, "gap_eV": {"r²SCAN+rVV10": 5.08, "HSE06-D3(BJ)": 5.83}, "dipole_e_Å": 0.04}, {"state": "the saddle", "is": "a saddle", "energy_eV": -0.08, "lengths_Å": {"In112–O121": 2.35, "H123–O105": 1.45, "H109–C113": 1.32, "O121–H123": 1.04, "O105–H109": 1.33, "In112–C113": 2.38}, "angles_deg": {"H123–O121–In112": 94, "C113–In112–O121": 88, "O121–H123–O105": 159, "H109–O105–H123": 87, "O105–H109–C113": 163, "In112–C113–H109": 71}, "imaginary_wavenumber_per_cm": 1074, "bonded_neighbours_Å": {"O105": "Si82 1.59", "H109": "C113 1.32", "In112": "O98 2.05, O121 2.35, O104 2.57, C117 2.14, C113 2.38", "C113": "H116 1.09, H115 1.10, H114 1.10, H109 1.32, In112 2.38", "O121": "H123 1.04, O122 1.45, In112 2.35", "H123": "O121 1.04"}, "bader_charges_e": {"O105": -1.48, "H109": 0.41, "In112": 1.61, "C113": -0.42, "O121": -0.69, "H123": 0.68}, "gap_eV": {"r²SCAN+rVV10": 5.1, "HSE06-D3(BJ)": 6.02}, "dipole_e_Å": 0.2}, {"state": "the path's end", "is": "a minimum", "energy_eV": -1.17, "lengths_Å": {"In112–O121": 2.09, "H123–O105": 1.01, "H109–C113": 1.09, "O121–H123": 1.59, "O105–H109": 3.46, "In112–C113": 4.34}, "bonded_neighbours_Å": {"O105": "H123 1.01, Si82 1.61", "H109": "C113 1.09", "In112": "O98 2.03, O121 2.09, O104 2.40, O122 2.45, C117 2.12", "C113": "H116 1.09, H114 1.09, H115 1.09, H109 1.09", "O121": "O122 1.50, In112 2.09", "H123": "O105 1.01"}, "bader_charges_e": {"O105": -1.52, "H109": 0.03, "In112": 1.65, "C113": 0.0, "O121": -0.61, "H123": 0.69}, "gap_eV": {"r²SCAN+rVV10": 4.73, "HSE06-D3(BJ)": 5.96}, "dipole_e_Å": 0.0, "other_bonds_since_the_reactants": "In112–O122 formed"}, {"state": "the surface after the step", "is": "a minimum", "lengths_Å": {"In112–O121": 2.09, "H123–O105": 1.01, "O121–H123": 1.59}, "bonded_neighbours_Å": {"O105": "H123 1.01, Si82 1.61", "In112": "O98 2.03, O121 2.09, O104 2.39, O122 2.43, C117 2.12", "O121": "O122 1.50, In112 2.09", "H123": "O105 1.01"}, "bader_charges_e": {"O105": -1.5, "In112": 1.65, "O121": -0.61, "H123": 0.68}, "gap_eV": {"r²SCAN+rVV10": 4.71, "HSE06-D3(BJ)": 5.94}, "band_edges_from_the_vacuum_eV": {"r²SCAN+rVV10": {"highest_filled": -6.63, "lowest_empty": -1.92}, "HSE06-D3(BJ)": {"highest_filled": -7.6, "lowest_empty": -1.66}}, "dipole_e_Å": 0.0, "other_bonds_since_the_reactants": "In112–O122 formed"}, {"state": "the leaving gas", "is": "a molecule of CH₄", "lengths_Å": {"H109–C113": 1.09}, "bonded_neighbours_Å": {"H109": "C113 1.09", "C113": "H116 1.09, H114 1.09, H109 1.09, H115 1.09"}, "bader_charges_e": {"H109": 0.01, "C113": 0.01}, "homo_lumo_gap_eV": {"r²SCAN+rVV10": 9.67, "HSE06-D3(BJ)": 10.15}}]}, "structures": {"about": "Positions in Å of the reacting groups and the atoms that hold them, with the vacuum along +z. The slab is periodic in its plane, so two bonded atoms may be printed a cell apart. The minima and saddles are r²SCAN+rVV10's.", "the path's start": "Si82 3.39 2.79 12.78; O98 3.33 -1.28 13.79; O104 6.77 -1.33 14.11; O105 3.27 2.24 14.32; H109 4.11 2.31 14.79; In112 4.61 -1.00 15.48; C113 5.54 0.91 15.88; H114 5.85 1.42 14.97; H115 6.44 0.72 16.47; H116 4.90 1.56 16.49; C117 4.55 -2.95 16.35; O121 2.42 0.24 15.98; O122 1.35 -0.29 15.15; H123 2.64 1.05 15.47; H124 1.91 -0.75 14.46", "the saddle": "Si82 3.39 2.75 12.82; O98 3.31 -1.33 13.82; O104 6.69 -1.22 14.12; O105 3.35 2.04 14.24; H109 4.48 1.58 14.76; In112 4.51 -0.65 15.35; C113 5.59 1.46 15.48; H114 5.93 2.32 14.89; H115 6.47 0.81 15.50; H116 5.38 1.81 16.49; C117 5.09 -1.93 16.96; O121 2.50 0.45 15.89; O122 1.37 -0.21 15.25; H123 2.67 1.23 15.23; H124 1.84 -0.71 14.54", "the path's end": "Si82 3.34 2.78 12.80; O98 3.36 -1.44 13.86; O104 6.79 -1.18 14.14; O105 2.97 2.13 14.23; H109 6.43 2.21 14.38; In112 4.74 -1.40 15.35; C113 6.93 2.35 15.34; H114 7.40 3.33 15.35; H115 7.69 1.58 15.46; H116 6.20 2.27 16.14; C117 5.50 -2.94 16.59; O121 4.31 0.60 15.80; O122 3.05 0.05 16.37; H123 3.64 1.62 14.78; H124 2.45 0.13 15.61"}, "run_times": ["search for the lowest product with the learned potential PET-MAD and D3(BJ), 2 runs (124 to 125 atoms): 471 to 668 s each on 16 vCPUs (AMD EPYC, Intel Xeon).", "first guesses at the step's saddles with the learned potential PET-MAD and D3(BJ), 2 runs (124 to 125 atoms): 348 to 590 s each on 16 vCPUs (AMD EPYC, Intel Xeon).", "relaxations with a learned potential, and not DFT, 3 runs (119 to 124 atoms): 27 to 47 s each on one shared H100.", "checks of the proposed structures with the learned potential PET-MAD and D3(BJ), 3 runs (124 to 125 atoms): 53 to 188 s each on 8 vCPUs (AMD EPYC, Intel Xeon).", "r²SCAN+rVV10 relaxation in VASP, with the learned potential PET-MAD choosing the steps (112 atoms): 765 s on 16 vCPUs (AMD EPYC).", "r²SCAN+rVV10 single point in VASP, after a rough start in RPBE, 19 runs (112 to 124 atoms): 210 to 544 s each on 32 vCPUs (AMD EPYC, Intel Xeon).", "r²SCAN+rVV10 relaxation of a molecule in VASP, with the learned potential PET-MAD choosing the steps, 4 runs (4 to 13 atoms): 105 to 1,842 s each on 8 vCPUs (AMD EPYC, Intel Xeon).", "r²SCAN+rVV10 single point of a molecule in VASP, after a rough start in RPBE, 4 runs (4 to 13 atoms): 72 to 201 s each on 8 vCPUs (AMD EPYC, Intel Xeon).", "r²SCAN+rVV10 relaxation in VASP, with the learned potential PET-MAD choosing the steps, 15 runs (119 to 124 atoms): 250 to 756 s each on 32 vCPUs (AMD EPYC, Intel Xeon).", "search for the step's paths with the learned potential PET-MAD and D3(BJ) (124 atoms): 4,371 s on 16 vCPUs (AMD EPYC).", "searches for saddles and their ends with a learned potential, and not DFT, 3 runs (124 atoms): 41 to 325 s each on one shared H100.", "turning groups about their bonds, with no energies: 2 s on 4 vCPUs (AMD EPYC).", "r²SCAN+rVV10 search for saddles and their ends in VASP, with the learned potential PET-MAD choosing the steps (124 atoms): 8,271 s on 32 vCPUs (AMD EPYC).", "rev-vdW-DF2 single point in VASP, after a rough start in RPBE, 6 runs (119 to 124 atoms): 179 to 275 s each on 16 vCPUs (AMD EPYC, Intel Xeon).", "RPBE single point in VASP, after a rough start in RPBE, 6 runs (119 to 124 atoms): 142 to 245 s each on 16 vCPUs (AMD EPYC, Intel Xeon).", "HSE06-D3(BJ) single point in VASP, after a rough start in RPBE, 6 runs (119 to 124 atoms): 345 to 663 s each on 32 vCPUs (AMD EPYC, Intel Xeon).", "rev-vdW-DF2 single point of a molecule in VASP, after a rough start in RPBE, 2 runs (4 to 5 atoms): 38 to 45 s each on 8 vCPUs (AMD EPYC, Intel Xeon).", "RPBE single point of a molecule in VASP, after a rough start in RPBE, 2 runs (4 to 5 atoms): 16 to 27 s each on 8 vCPUs (AMD EPYC, Intel Xeon).", "HSE06-D3(BJ) single point of a molecule in VASP, after a rough start in RPBE, 2 runs (4 to 5 atoms): 24 to 27 s each on 8 vCPUs (AMD EPYC, Intel Xeon).", "r²SCAN+rVV10 force constants by finite differences in VASP, 5 runs (119 to 124 atoms): 5,609 to 11,924 s each on 32 vCPUs (AMD EPYC, Intel Xeon).", "r²SCAN+rVV10 force constants by finite differences in VASP, 2 runs (4 to 5 atoms): 713 to 717 s each on 8 vCPUs (AMD EPYC)."]}